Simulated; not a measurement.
{"formula": "SrY2GeN4", "space_group": "Cmcm", "property": "Bader charges", "method": {"name": "r²SCAN, with Bader's analysis of the density", "program": "our DFT code", "known_error": "In our tests on over 100 crystals, our DFT code's and VASP's mean charges of an element differed by 0.01 e in the median, and by about 0.3 e at most, in perchlorates, where our DFT code's match a calculation with all the electrons."}, "notes": ["Sites are numbered by element in the order of the structure's list, and are given only where an element's atoms differ by 0.05 e or more.", "A Bader charge is not an oxidation state: in a salt it's usually smaller, and in an alloy it also counts how the atoms share the space.", "Our own script averages the atoms' charges, and gives any maximum of the density on a bond between two like atoms of a non-metal or metalloid to those atoms.", "The remaining notes are on the crystal's structure and ground state.", "The gap in r²SCAN is typically 20 to 30% too narrow, by our tests."], "values": {"mean_charges_e": {"Sr": 1.51, "Y": 2.01, "Ge": 1.8, "N": -1.83}, "charges_of_unlike_sites_e": {"N1": -1.94, "N2": -1.73, "N3": -1.83}, "mean_basin_volumes_Å3": {"Sr": 17.4, "Y": 12.9, "Ge": 9.5, "N": 16.5}}, "structure": {"cell": {"a": 3.396, "b": 11.894, "c": 11.767}, "sites": [["Sr", "4c", 0, 0.095, 0.25], ["Y", "8f", 0, 0.3698, 0.0391], ["Ge", "4c", 0, 0.8237, 0.25], ["N", "4a", 0, 0, 0], ["N", "4c", 0, 0.4149, 0.25], ["N", "8f", 0, 0.2606, 0.621]], "relaxed_in": "r²SCAN", "starting_structure": "a calculated one from the Alexandria database"}, "ground_state": {"method": "r²SCAN", "program": "our DFT code", "energy_above_hull_meV_per_atom": 68, "magnetic_order": "none"}, "run_times": {"this_property": ["Our DFT code, r²SCAN single point with Bader charges (16 atoms, 192 k-points): 26 s on 4 vCPUs (AMD EPYC)."]}}